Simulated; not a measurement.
{"formula": "BaNi2Sb2", "space_group": "C2/m", "property": "plasma frequency and Fermi velocity", "method": {"name": "r²SCAN", "program": "The DFT code and BoltzTraP2 26.3.1", "known_error": "In our tests on 28 metals, its plasma frequencies missed the measured ones by 13% in the median and were mostly too high, most of all in the magnets Fe and FeSn, at 1.7 and 2.6 times the measured."}, "notes": ["BoltzTraP2 interpolated the bands from 512 irreducible k-points. The sums over the Fermi surface are at 300 K, without spin–orbit coupling. The plasma frequency is Drude's, unscreened. All electrons are taken to have one mean free path λ, which isn't calculated. Correlations that make electrons heavier are left out."], "caution": "The crystal's structure or ground state is in some doubt; see the notes after the results.", "structure": {"cell": {"a": 12.157, "b": 4.405, "c": 4.595, "beta": 109.44}, "sites": [["Ba", "2a", 0, 0, 0], ["Ni", "4i", 0.2459, 0, 0.8254], ["Sb", "4i", 0.3429, 0, 0.3987]], "relaxed_in": "r²SCAN", "starting_structure": "a calculated one, made by putting other elements into a structure from the Materials Project or the Crystallography Open Database and relaxing it with the learned potential PET-OMat"}, "values": {"plasma_frequency_eV": 3.62, "rms_fermi_velocity_1e5_m_per_s": 4.25, "resistivity_times_mean_free_path_1e-16_ohm_m2": 16.6, "lowest_plasma_frequency_eV": 2.98, "highest_plasma_frequency_eV": 4.1, "resistivity_times_mean_free_path_along_best_axis_1e-16_ohm_m2": 13.2, "resistivity_times_mean_free_path_along_worst_axis_1e-16_ohm_m2": 24.1}, "ground_state": {"method": "r²SCAN", "program": "dft", "energy_above_hull_meV_per_atom": 0, "magnetic_order": "none"}, "notes_on_the_results": {"notes": ["The plasma frequency is 4.10 eV along b, 3.71 at 13° from c and 2.98 at 13° from the normal to the bc plane, with a root mean square of 3.62. On their own k-mesh, these sums have 0.65 states per eV and atom at the Fermi level.", "The resistivity times λ is 13.2 × 10⁻¹⁶ Ω m² along b, 15.7 at 10° from c and 24.1 at 10° from the normal to the bc plane, with a harmonic mean of 16.6.", "The remaining notes are on the crystal's structure and ground state.", "Only estimates put some other structures of this formula higher, so one may still be lower. They rest partly on a stored DFT result in the DFT code's r²SCAN+rVV10, shifted by a fit to the scale of the DFT code's r²SCAN, and partly on a structure that a learned potential relaxed, and DFT didn't."]}, "run_times": {"this_property": ["r²SCAN single point with band energies (5 atoms, 392 k-points, bands at 208 k-points): 26 s on 4 vCPUs (AMD EPYC).", "r²SCAN single point with band energies, 2 runs (5 atoms, 392 k-points): 15 s (bands at 320 k-points) and 19 s (bands at 512 k-points) on 16 vCPUs (AMD EPYC).", "BoltzTraP2, band interpolation and Boltzmann transport, 2 runs (5 atoms, 4 bands): 3 s (208 irreducible k-points) and 4 s (512 irreducible k-points) on 4 vCPUs (Intel Xeon).", "Together these used 11 vCPU-minutes."]}}